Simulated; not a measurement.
{"molecule": "CoCl(CO)3", "what": "How tricarbonylchlorocobalt ionises, takes up an electron and breaks into ions, in the gas", "formula": "C3ClCoO3", "ligands": {"CO": "carbonyl"}, "about": "Each species is calculated as one molecule in vacuum, in its lowest form found. Molecules are chosen to fill series, and some have never been made.", "series": ["The ions of MCl(CO)3, in the gas", "The ions of Co(CO)3X, in the gas", "The ions of CoCl(CO)ₙ, in the gas", "Ions by the loss of Cl from MCl(CO)3, in the gas", "Ions by the loss of X from Co(CO)3X, in the gas", "Ions by the loss of Cl from CoCl(CO)ₙ, in the gas", "Ions by the loss of CO from MCl(CO)3, in the gas", "Ions by the loss of CO from Co(CO)3X, in the gas", "Ions by the loss of CO from CoCl(CO)ₙ, in the gas"], "method": {"program": "PySCF 2.15.1, with density fitting. Our own code converges most of its orbitals, by direct minimisation, moves the atoms, and does some of its sums in a faster order.", "structures": "Relaxed in ωB97X-D3(BJ) and def2-TZVP (def2-SVP on C and H past 12 atoms), with core potentials beyond Kr, and with diffuse s and p functions for an anion. Differences of its forces gave the harmonic vibrations. Hirshfeld's charges and spins rest on spherical, spin-restricted Hartree–Fock atoms in their ground configurations, with fractional fillings.", "search": "A neutral's shapes, conformers and spins were searched with the learned potential OrbMol-v2, and then with DFT. Each ion was relaxed in its likely spins, first in def2-SVP, from the neutral's structure, from forms that the potential proposed and, with up to 8 atoms, from stretched and bent ones. It's the lowest form that any start reached, even if its bonds changed. Other isomers weren't searched for, and may lie lower.", "energies": "Differences of single points on those structures, with all electrons and scalar relativity (X2C), in x2c-TZVPPall with diffuse s, p and d functions (on H, x2c-TZVPall with a diffuse s). Each electronic state is the lowest found in ωB97X-D3(BJ), and the other methods start from it. Open shells are unrestricted, and so is a singlet where that was found to lower it. The main method is ωB97M-V, whose VV10 term is added after convergence, and B2GP-PLYP is a double hybrid. Each species has the spin that is lowest in ωB97M-V, unless all three other functionals put another lower. PBE0, and r²SCAN more so, tend to spread a hole or an extra electron too widely, which makes such ions too stable. An anion counts only if it holds its electron, in ωB97M-V and at its own structure, since the energy of one that doesn't depends on the basis.", "CCSD(T)": "On BHandHLYP's determinant of the same state, in x2c-QZVPPall with diffuse s to f functions (on H, x2c-TZVPPall with diffuse s and p). The empty orbitals are cut to the natural ones with fillings over about 10⁻⁴, and MP2 adds the rest. The valence is correlated, with the outer core of groups 1 to 12 and the filled d shell of groups 13 and 14. It isn't extrapolated to a complete basis.", "shared_terms": "Every method's value includes the same spin–orbit shift, from two-component X2C with Boettger's screening, in a split-valence basis, with 30% exact and 70% non-collinear Slater exchange, whose spin part is scaled where a transition metal's spin would otherwise change. In tests that scaling itself lowered a state by up to 0.14 eV (2% of an ionisation energy), and which states had it isn't recorded. The shift can also miss much of a degenerate level's lowering, which matters most in small radicals of heavy metals. Adiabatic values and thresholds are for 0 K, with the same unscaled zero-point energies. Vertical ones have none. An affinity is positive where the anion lies below the neutral.", "neutrals_whose_search_was_refined_in_PBE0-D3(BJ)_in_dft": ["CoCl(CO)3", "Co(CO)3", "CO"]}, "checks_against_measurements": ["On 24 measured vertical ionisation energies of transition metals' compounds (d⁰ and d¹⁰ halides and oxides, metallocenes and two carbonyls), ωB97M-V is off by a mean of 0.22 eV (2.3%), which passes the limit of 5% that was set beforehand, as do its trends. It had no case like this one, so this counts as unchecked.", "On 23 measured adiabatic ionisation energies of transition metals' compounds (small oxides, carbonyls, Cp compounds and three monofluorides), ωB97M-V is off by a mean of 0.22 eV (2.9%), which passes the limit of 5% that was set beforehand, as do its trends. It had no case like this one, so this counts as unchecked.", "On 36 measured adiabatic electron affinities of transition metals' compounds (mostly oxides and carbonyls, with only two halides), ωB97M-V is off by a mean of 0.20 eV (9.8%), which passes the limit of 12% that was set beforehand, as do its trends. It had no case like this one, so this counts as unchecked.", "On 14 measured vertical detachment energies (two thirds of them of metal halides' closed-shell anions), ωB97M-V is off by a mean of 0.13 eV (2.7%), but that is too few to judge. It gave no value for 1 more. Its mean signed error is -2.0%, and its largest is 0.22 eV. Its differences between related molecules are 17% off, and 5 of the 5 that are clearly not zero have the right sign. The other methods' mean errors are PBE0-D3(BJ) 11.1% on 14, r²SCAN-D4 15.0% on 14, B2GP-PLYP-D3(BJ) 5.4% on 14, CCSD(T) 1.2% on 14.", "On 16 measured thresholds of dissociative ionisation (of halomethanes, three hydrides and three carbonyls), ωB97M-V is off by a mean of 0.25 eV (2.1%), which passes the limit of 3% that was set beforehand, as do its trends. It had no case like this one, so this counts as unchecked.", "Vertical affinities and the other thresholds have no check of their own."], "check_of_the_search": "120 of these molecules, of up to 25 atoms, were drawn at random and calculated again from other starts, with twice the search. Of 63 main-group ones, 59 kept their ionisation energies and adiabatic affinity within 0.05 eV (about 0.5% of an ionisation energy), and in 1 a value changed by over 0.2 eV or only one search found the ion. Of 57 with a transition metal, 54 kept their ionisation energies and adiabatic affinity within 0.05 eV (about 0.5% of an ionisation energy), and in none a value changed by over 0.2 eV or only one search found the ion.", "check_in_a_second_code": "Psi4 1.11 repeated ωB97M-V's single points for 56 small molecules drawn at random, from its own first guess and with no search for the electronic state. Of 99 adiabatic ionisation energies and affinities, 88 agree within 0.02 eV (about 0.2% of an ionisation energy, or 1% of an affinity), and 9 differ by over 0.1 eV. In 8 of those Psi4's total energies are the higher, as they would be if it stopped in a higher state. The median difference is 0.3 meV. ", "doubts": ["Some of these results are doubtful; see the notes after them."], "ionisation": {"vertical_ionisation_energy": {"eV": {"ωB97M-V": 8.83, "PBE0-D3(BJ)": 8.9, "r²SCAN-D4": 9.14, "B2GP-PLYP-D3(BJ)": 9.49, "CCSD(T)": 8.94}, "agreement": "They agree on its sign, and span 0.66 eV (7% of ωB97M-V's).", "of_which_eV": {"spin–orbit": 0.0}}, "adiabatic_ionisation_energy": {"eV": {"ωB97M-V": 8.23, "PBE0-D3(BJ)": 8.46, "r²SCAN-D4": 8.98, "B2GP-PLYP-D3(BJ)": 8.97, "CCSD(T)": 8.55}, "agreement": "They agree on its sign, and span 0.75 eV (9% of ωB97M-V's).", "of_which_eV": {"zero-point": -0.01, "spin–orbit": 0.0}}, "the_ion's_relaxation_from_the_neutral's_structure_in_ωB97M-V_eV": -0.6, "the_orbital_that_is_emptied_in_ωB97M-V": {"percent_on": {"Co 3d": 64, "C 2p": 12, "Cl 3p": 10, "O 2p": 9}, "rms_radius_Å": 1.5, "without_that_electron_it_is_a": "quartet"}}, "attachment": {"vertical_electron_affinity": {"eV": {"ωB97M-V": 1.13, "PBE0-D3(BJ)": 1.3, "r²SCAN-D4": 1.6, "B2GP-PLYP-D3(BJ)": 0.16, "CCSD(T)": 1.31}, "agreement": "They agree on its sign, and span 1.44 eV (127% of ωB97M-V's).", "of_which_eV": {"spin–orbit": 0.01}}, "adiabatic_electron_affinity": {"eV": {"ωB97M-V": 1.68, "PBE0-D3(BJ)": 1.93, "r²SCAN-D4": 2.41, "B2GP-PLYP-D3(BJ)": 1.56, "CCSD(T)": 2.13}, "agreement": "They agree on its sign, and span 0.85 eV (51% of ωB97M-V's).", "of_which_eV": {"zero-point": 0.0, "spin–orbit": 0.0}}, "anion's_vertical_detachment_energy": {"eV": {"ωB97M-V": 2.32, "PBE0-D3(BJ)": 2.45, "r²SCAN-D4": 2.7, "B2GP-PLYP-D3(BJ)": 1.99, "CCSD(T)": 2.56}, "agreement": "They agree on its sign, and span 0.71 eV (31% of ωB97M-V's).", "of_which_eV": {"spin–orbit": 0.0}}, "the_ion's_relaxation_from_the_neutral's_structure_in_ωB97M-V_eV": -0.56, "the_extra_electron's_orbital_in_the_relaxed_anion_in_ωB97M-V": {"percent_on": {"Co 3d": 67, "C 2p": 13, "O 2p": 6, "Cl 3p": 6, "C 2s": 4}, "rms_radius_Å": 1.5, "without_that_electron_it_is_a": "triplet"}}, "breaking": {"a_threshold_is": "The least energy that an electron has to bring, for two parts at rest in their lowest forms. An ion can appear later than that, since no barrier or rate of breaking is calculated, and attachment happens only at the molecule's resonances, which aren't calculated either. A negative threshold means that the step gives out energy. To break a bond into neutrals or an ion pair, an electron usually has to excite the molecule first, which can take several eV more than the energy given. Only the breaks that are listed were calculated, and another, such as one within a ligand or the loss of H2 or HX, may need less.", "breaks": [{"parts": [{"species": "Co(CO)3", "name": "tricarbonylcobalt", "spins": {"Co(CO)3": "doublet", "Co(CO)3⁺": "triplet", "Co(CO)3⁻": "singlet"}, "in_ωB97M-V_eV": {"adiabatic ionisation energy": 6.86, "adiabatic electron affinity": 1.27}}, {"species": "Cl", "name": "chlorine atom", "spins": {"Cl": "doublet", "Cl⁺": "triplet", "Cl⁻": "singlet"}, "in_ωB97M-V_eV": {"adiabatic ionisation energy": 12.99, "adiabatic electron affinity": 3.59}}], "thresholds": [{"bond dissociation energy at 0 K": "CoCl(CO)3 → Co(CO)3 + Cl", "eV": {"ωB97M-V": 3.63, "PBE0-D3(BJ)": 3.46, "r²SCAN-D4": 3.37, "B2GP-PLYP-D3(BJ)": 3.74, "CCSD(T)": 3.49}, "agreement": "They agree on its sign, and span 0.37 eV (10% of ωB97M-V's).", "of_which_eV": {"zero-point": -0.01, "spin–orbit": -0.04}}, {"dissociative ionisation": "e⁻ + CoCl(CO)3 → Co(CO)3⁺ + Cl + 2 e⁻", "eV": {"ωB97M-V": 10.49, "PBE0-D3(BJ)": 10.68, "r²SCAN-D4": 11.18, "B2GP-PLYP-D3(BJ)": 10.73, "CCSD(T)": 10.79}, "agreement": "They agree on its sign, and span 0.69 eV (7% of ωB97M-V's).", "of_which_eV": {"zero-point": -0.04, "spin–orbit": -0.04}, "dissociation_energy_of_CoCl(CO)3⁺_into_these_in_ωB97M-V_eV": 2.26}, {"dissociative ionisation": "e⁻ + CoCl(CO)3 → Co(CO)3 + Cl⁺ + 2 e⁻", "eV": {"ωB97M-V": 16.62, "PBE0-D3(BJ)": 16.44, "r²SCAN-D4": 16.4, "B2GP-PLYP-D3(BJ)": 16.62, "CCSD(T)": 16.39}, "agreement": "They agree on its sign, and span 0.23 eV (1% of ωB97M-V's).", "of_which_eV": {"zero-point": -0.01, "spin–orbit": -0.01}, "dissociation_energy_of_CoCl(CO)3⁺_into_these_in_ωB97M-V_eV": 8.39}, {"dissociative attachment": "e⁻ + CoCl(CO)3 → Co(CO)3⁻ + Cl", "eV": {"ωB97M-V": 2.36, "PBE0-D3(BJ)": 1.94, "r²SCAN-D4": 1.26, "B2GP-PLYP-D3(BJ)": -1.24, "CCSD(T)": 1.27}, "agreement": "They disagree on its sign, and span 3.60 eV (153% of ωB97M-V's).", "of_which_eV": {"zero-point": -0.01, "spin–orbit": -0.04}, "dissociation_energy_of_CoCl(CO)3⁻_into_these_in_ωB97M-V_eV": 4.04}, {"dissociative attachment": "e⁻ + CoCl(CO)3 → Co(CO)3 + Cl⁻", "eV": {"ωB97M-V": 0.05, "PBE0-D3(BJ)": -0.05, "r²SCAN-D4": -0.2, "B2GP-PLYP-D3(BJ)": 0.23, "CCSD(T)": -0.03}, "agreement": "They disagree on its sign, and span 0.43 eV.", "of_which_eV": {"zero-point": -0.01, "spin–orbit": 0.0}, "dissociation_energy_of_CoCl(CO)3⁻_into_these_in_ωB97M-V_eV": 1.72}, {"ion pair": "e⁻ + CoCl(CO)3 → Co(CO)3⁺ + Cl⁻ + e⁻", "eV": {"ωB97M-V": 6.91, "PBE0-D3(BJ)": 7.16, "r²SCAN-D4": 7.61, "B2GP-PLYP-D3(BJ)": 7.22, "CCSD(T)": 7.27}, "agreement": "They agree on its sign, and span 0.70 eV (10% of ωB97M-V's).", "of_which_eV": {"zero-point": -0.04, "spin–orbit": 0.0}}]}, {"parts": [{"species": "CoCl(CO)2", "name": "dicarbonylchlorocobalt", "spins": {"CoCl(CO)2": "triplet", "CoCl(CO)2⁺": "quartet", "CoCl(CO)2⁻": "doublet"}, "in_ωB97M-V_eV": {"adiabatic ionisation energy": 8.45, "adiabatic electron affinity": 1.54}}, {"species": "CO", "name": "carbon monoxide", "spins": {"CO": "singlet", "CO⁺": "doublet"}, "in_ωB97M-V_eV": {"adiabatic ionisation energy": 14.21}, "notes": ["No form of CO⁻ was found that holds its electron and lies less than 1 eV above CO, in ωB97X-D3(BJ) and without zero-point energy."]}], "thresholds": [{"bond dissociation energy at 0 K": "CoCl(CO)3 → CoCl(CO)2 + CO", "eV": {"ωB97M-V": 0.81, "PBE0-D3(BJ)": 0.98, "r²SCAN-D4": 1.22, "B2GP-PLYP-D3(BJ)": 1.09, "CCSD(T)": 1.05}, "agreement": "They agree on its sign, and span 0.41 eV (51% of ωB97M-V's).", "of_which_eV": {"zero-point": -0.08, "spin–orbit": 0.0}}, {"dissociative ionisation": "e⁻ + CoCl(CO)3 → CoCl(CO)2⁺ + CO + 2 e⁻", "eV": {"ωB97M-V": 9.27, "PBE0-D3(BJ)": 9.61, "r²SCAN-D4": 10.3, "B2GP-PLYP-D3(BJ)": 10.07, "CCSD(T)": 9.71}, "agreement": "They agree on its sign, and span 1.03 eV (11% of ωB97M-V's).", "of_which_eV": {"zero-point": -0.08, "spin–orbit": 0.0}, "dissociation_energy_of_CoCl(CO)3⁺_into_these_in_ωB97M-V_eV": 1.04}, {"dissociative ionisation": "e⁻ + CoCl(CO)3 → CoCl(CO)2 + CO⁺ + 2 e⁻", "eV": {"ωB97M-V": 15.03, "PBE0-D3(BJ)": 14.95, "r²SCAN-D4": 15.05, "B2GP-PLYP-D3(BJ)": 15.11, "CCSD(T)": 15.05}, "agreement": "They agree on its sign, and span 0.16 eV (1% of ωB97M-V's).", "of_which_eV": {"zero-point": -0.07, "spin–orbit": 0.0}, "dissociation_energy_of_CoCl(CO)3⁺_into_these_in_ωB97M-V_eV": 6.8}, {"dissociative attachment": "e⁻ + CoCl(CO)3 → CoCl(CO)2⁻ + CO", "eV": {"ωB97M-V": -0.73, "PBE0-D3(BJ)": -0.78, "r²SCAN-D4": -0.99, "B2GP-PLYP-D3(BJ)": -0.37, "CCSD(T)": -1.0}, "agreement": "They agree on its sign, and span 0.63 eV (86% of ωB97M-V's).", "of_which_eV": {"zero-point": -0.08, "spin–orbit": 0.0}, "dissociation_energy_of_CoCl(CO)3⁻_into_these_in_ωB97M-V_eV": 0.95}, {"ion pair": "e⁻ + CoCl(CO)3 → CoCl(CO)2⁻ + CO⁺ + e⁻", "eV": {"ωB97M-V": 13.49, "PBE0-D3(BJ)": 13.19, "r²SCAN-D4": 12.84, "B2GP-PLYP-D3(BJ)": 13.65, "CCSD(T)": 13.0}, "agreement": "They agree on its sign, and span 0.81 eV (6% of ωB97M-V's).", "of_which_eV": {"zero-point": -0.07, "spin–orbit": 0.0}}]}], "notes": ["In ωB97M-V the lowest dissociative ionisation here is e⁻ + CoCl(CO)3 → CoCl(CO)2⁺ + CO + 2 e⁻, at 9.27 eV. It's the lowest in the other methods too.", "In ωB97M-V the lowest dissociative attachment here is e⁻ + CoCl(CO)3 → CoCl(CO)2⁻ + CO, at -0.73 eV. Another is lower in B2GP-PLYP-D3(BJ)."]}, "structures": [{"species": "CoCl(CO)3", "spin": "triplet", "⟨S²⟩_in_ωB97M-V": 2.04, "spins_relaxed": ["singlet", "triplet"], "electronic_energies_of_other_low_spins_over_this_one_eV": {"singlet": {"ωB97M-V": 0.55, "PBE0-D3(BJ)": 0.47, "r²SCAN-D4": 0.27, "B2GP-PLYP-D3(BJ)": -0.07}}, "in_ωB97X-D3(BJ)": {"parts": [{"part": "Co", "count": 1, "Hirshfeld_charge_e": 0.08, "Hirshfeld_spin": 1.85}, {"part": "Cl", "count": 1, "distances_Å": {"Co–Cl": 2.157}, "Hirshfeld_charge_e": -0.32, "Hirshfeld_spin": 0.14}, {"part": "CO", "count": 3, "distances_Å": {"Co–C": 1.92}, "Hirshfeld_charge_e": 0.08, "Hirshfeld_spin": 0.0}], "angles_degrees": {"C–Co–C": [100], "C–Co–Cl": [118]}, "zero_point_energy_eV": 0.656, "harmonic_wavenumbers_cm⁻¹": "47 49 69 72 74 269 302 313 314 347 348 404 438 438 465 2195 2195 2244", "atoms_Å": "Co 0.000 0.000 0.000; Cl 0.438 -2.009 -0.650; C -1.836 0.444 0.346; O -2.929 0.650 0.535; C 0.486 1.443 -1.171; O 0.793 2.251 -1.895; C 0.809 0.600 1.635; O 1.310 0.900 2.600"}}, {"species": "CoCl(CO)3⁺", "spin": "quartet", "⟨S²⟩_in_ωB97M-V": 3.77, "spins_relaxed": ["doublet", "quartet"], "electronic_energies_of_other_low_spins_over_this_one_eV": {"doublet": {"ωB97M-V": 0.16, "PBE0-D3(BJ)": 0.06, "r²SCAN-D4": -0.23, "B2GP-PLYP-D3(BJ)": 0.02}}, "starts_relaxed": {"by the learned potential": 40, "by DFT": 17}, "in_ωB97X-D3(BJ)": {"parts": [{"part": "Co", "count": 1, "Hirshfeld_charge_e": 0.36, "Hirshfeld_spin": 2.54}, {"part": "Cl", "count": 1, "distances_Å": {"Co–Cl": 2.092}, "Hirshfeld_charge_e": -0.14, "Hirshfeld_spin": 0.29}, {"part": "CO", "count": 3, "distances_Å": {"Co–C": 2.087}, "Hirshfeld_charge_e": 0.26, "Hirshfeld_spin": 0.05}], "angles_degrees": {"C–Co–C": [110], "C–Co–Cl": [109]}, "zero_point_energy_eV": 0.647, "harmonic_wavenumbers_cm⁻¹": "52 54 65 69 71 235 256 281 282 294 295 326 327 329 462 2342 2342 2347", "atoms_Å": "Co 0.000 0.000 0.000; Cl 0.155 -1.996 -0.606; C -2.009 0.433 0.364; O -3.103 0.560 0.530; C 0.743 1.221 -1.521; O 1.160 1.781 -2.389; C 1.122 0.253 1.741; O 1.746 0.280 2.664"}}, {"species": "CoCl(CO)3⁻", "spin": "doublet", "⟨S²⟩_in_ωB97M-V": 0.83, "spins_relaxed": ["doublet", "quartet"], "starts_relaxed": {"by the learned potential": 24, "by DFT": 10}, "in_ωB97X-D3(BJ)": {"parts": [{"part": "Co", "count": 1, "Hirshfeld_charge_e": -0.1, "Hirshfeld_spin": 1.08}, {"part": "Cl", "count": 1, "distances_Å": {"Co–Cl": 2.292}, "Hirshfeld_charge_e": -0.47, "Hirshfeld_spin": 0.06}, {"part": "CO", "count": 2, "distances_Å": {"Co–C": 1.796}, "Hirshfeld_charge_e": -0.16, "Hirshfeld_spin": -0.06}, {"part": "CO", "count": 1, "distances_Å": {"Co–C": 1.817}, "Hirshfeld_charge_e": -0.11, "Hirshfeld_spin": -0.02}], "angles_degrees": {"C–Co–C": [100, 118], "C–Co–Cl": [112, 114]}, "zero_point_energy_eV": 0.656, "harmonic_wavenumbers_cm⁻¹": "47 57 64 72 75 278 298 324 353 419 438 464 496 513 549 2007 2021 2108", "atoms_Å": "Co 0.000 0.000 0.000; Cl 0.588 -2.139 -0.578; C -1.782 0.224 -0.006; O -2.906 0.471 0.019; C 0.484 1.263 -1.213; O 0.800 2.046 -1.989; C 0.919 0.577 1.431; O 1.455 1.042 2.338"}}], "notes_on_the_results": {"doubts": ["ωB97M-V is 1.09 eV from CCSD(T) for e⁻ + CoCl(CO)3 → Co(CO)3⁻ + Cl (and over 0.35 eV for the adiabatic electron affinity and 3 more thresholds), so the main value is unsure.", "CCSD(T) is unsure, since its triples move it by 1.30 eV for e⁻ + CoCl(CO)3 → Co(CO)3⁻ + Cl (and over 0.6 eV for the adiabatic electron affinity, the adiabatic ionisation energy and 1 more threshold).", "The double hybrid lies 2.50 eV outside the other functionals' range for e⁻ + CoCl(CO)3 → Co(CO)3⁻ + Cl (and over 0.6 eV for the vertical electron affinity). Either side may be wrong, as where one determinant describes a species badly.", "The methods disagree on the spin of CoCl(CO)3: the singlet is lower in B2GP-PLYP-D3(BJ), by up to 0.07 eV. The relaxed CoCl(CO)3 is taken as the triplet in every method.", "The methods disagree on the spin of CoCl(CO)3⁺: the doublet is lower in r²SCAN-D4, by up to 0.23 eV. The relaxed CoCl(CO)3⁺ is taken as the quartet in every method.", "In the reference determinant of CCSD(T), CoCl(CO)3⁻ is a mixture of spins (⟨S²⟩ is 1.27, against 0.75 for a pure doublet), which makes CCSD(T) and B2GP-PLYP-D3(BJ) less sure.", "In the reference determinant of CCSD(T), Co(CO)3 is a mixture of spins (⟨S²⟩ is 1.08, against 0.75 for a pure doublet), which makes CCSD(T) and B2GP-PLYP-D3(BJ) less sure.", "In ωB97M-V, CoCl(CO)2⁻ is a mixture of spins (⟨S²⟩ is 1.03, against 0.75 for a pure doublet), and no energy is corrected for that.", "In ωB97M-V, CoCl(CO)3⁻ at the neutral's structure is a mixture of spins (⟨S²⟩ is 0.91, against 0.75 for a pure doublet), and no energy is corrected for that."]}, "run_times": ["ωB97X-D3(BJ) relaxations of a neutral species, with its vibrations, and its single points in four functionals and with spin–orbit coupling, and its ions at that structure, its Hartree–Fock orbitals and its dipole in small fields, in PySCF, 2 runs (7 to 8 atoms): 992 to 2,222 s each on 8 vCPUs (AMD EPYC).", "CCSD(T) in a quadruple-zeta basis, in PySCF, 12 runs (7 to 8 atoms): 573 to 14,393 s each on 32 vCPUs (AMD EPYC, Intel Xeon).", "search over the ions' shapes, conformers and spins, with the learned potential OrbMol-v2, 3 runs (6 to 8 atoms): 33 to 34 s each on 4 vCPUs (AMD EPYC, Intel Xeon).", "ωB97X-D3(BJ) relaxations of a cation, with its vibrations, and its single points in four functionals and with spin–orbit coupling, in PySCF, 2 runs (7 to 8 atoms): 854 to 1,833 s each on 8 vCPUs (AMD EPYC).", "ωB97X-D3(BJ) relaxations of an anion, with its vibrations, and its single points in four functionals and with spin–orbit coupling, in PySCF, 2 runs (7 to 8 atoms): 1,098 to 2,160 s each on 8 vCPUs (AMD EPYC).", "ωB97X-D3(BJ) relaxations of a neutral species, with its vibrations, and its single points in four functionals and with spin–orbit coupling, and its ions at that structure, its Hartree–Fock orbitals and its dipole in small fields, in PySCF, 3 runs (1 to 6 atoms): 20 to 3,377 s each on 4 vCPUs (AMD EPYC).", "CCSD(T) in a quadruple-zeta basis, in PySCF, 5 runs (1 to 2 atoms): 6 to 11 s each on 4 vCPUs (AMD EPYC).", "ωB97X-D3(BJ) relaxations of a cation, with its vibrations, and its single points in four functionals and with spin–orbit coupling, in PySCF, 3 runs (1 to 6 atoms): 14 to 1,900 s each on 4 vCPUs (AMD EPYC).", "ωB97X-D3(BJ) relaxations of an anion, with its vibrations, and its single points in four functionals and with spin–orbit coupling, in PySCF, 2 runs (1 to 6 atoms): 13 to 1,553 s each on 4 vCPUs (AMD EPYC).", "search over shapes, conformers and spins, with the learned potential OrbMol-v2 (6 atoms): 21 s on 4 vCPUs (AMD EPYC).", "CCSD(T) in a quadruple-zeta basis, in PySCF, 6 runs (6 atoms): 1,202 to 2,811 s each on 16 vCPUs (AMD EPYC, Intel Xeon).", "ωB97X-D3(BJ) relaxations of an anion, in PySCF (2 atoms): 14 s on 4 vCPUs (AMD EPYC)."]}